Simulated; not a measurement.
{"formula": "La5GaSe8", "space_group": "I-4", "property": "orbital make-up of the electronic states", "method": {"name": "r²SCAN+rVV10, with Löwdin's projections of the states", "program": "our DFT code", "known_error": "In our tests on 61 crystals, our DFT code and VASP agreed within 0.05 eV on a centre and 1 point on a share nine times in ten, but another choice of orbitals often changes a share by 10 to 60% of itself, and typically moves a centre by 0.1 eV, or by 0.3 for an early metal's d and 0.7 for a metal's p."}, "notes": ["Our DFT code projects the states on free atoms' orbitals, made orthogonal by Löwdin's method, and our own script averages over energy, so counts and shares are approximate.", "A shell's centre is the mean energy of the middle 80% of its filled states, over all its element's atoms, and its marks are the means around their 10% and 90% points. Its count includes its share of the bonds, so a formally empty shell has one too.", "Energies are from the valence-band top, and states are counted down to −12 eV, or −17 for La 5d, Ga 4s, Ga 4p and Se 4p. A shell may have gaps between its marks, so its centre is a mean and needn't be a level. Weight in a distant band can pull a mark far out, and the centre too.", "The shares of the highest filled and the lowest empty state are means over any states that are degenerate with them. Those within 0.3 eV can differ, since a flatter band nearby can outweigh that state.", "The rest of the states lies in shells that aren't named, such as most elements' outer s, or in no orbital, as between the atoms. Most metals' empty p shells aren't projected on, so their neighbours' counts and shares take in part of that weight.", "The d shell of La is wide enough to take in part of the neighbours' states, so its weight in the filled states can be too high.", "The f shell of La is empty in the free atom, so its count is mixed in from other states, and its weight in the filled states depends much on the projection.", "r²SCAN puts the empty f levels of La too low, so their share of the lowest empty states can be too high.", "These states are calculated without spin–orbit coupling, which would split Se 4p.", "The remaining notes are on the crystal's structure and ground state.", "The gap in r²SCAN+rVV10 is typically 20 to 30% too narrow, by our tests."], "structure": {"cell": {"a": 9.078, "c": 9.039}, "sites": [["La", "2a", 0, 0, 0], ["La", "8g", 0.1309, 0.2482, 0.6206], ["Ga", "2c", 0, 0.5, 0.25], ["Se", "8g", 0.0747, 0.1718, 0.2983], ["Se", "8g", 0.0754, 0.321, 0.9409]], "relaxed_in": "r²SCAN+rVV10", "starting_structure": "a calculated one from the Alexandria database"}, "values": {"filled_shells": {"La 5d": {"electrons_per_atom": 1.8, "centre_eV": null, "lower_mark_eV": null, "upper_mark_eV": -1.3}, "La 4f": {"electrons_per_atom": 0.2, "centre_eV": -1.74, "lower_mark_eV": -3.3, "upper_mark_eV": -0.7}, "Ga 4s": {"electrons_per_atom": 1.9, "centre_eV": -3.46, "lower_mark_eV": -5.5, "upper_mark_eV": -0.3}, "Ga 4p": {"electrons_per_atom": 1.1, "centre_eV": null, "lower_mark_eV": null, "upper_mark_eV": -1.5}, "Se 4p": {"electrons_per_atom": 4.6, "centre_eV": -2.45, "lower_mark_eV": -4.0, "upper_mark_eV": -1.0}}, "shares_within_0.3_eV_of_the_valence_band_top_percent": {"Se 4p": 54, "Ga 4s": 27, "La 5d": 11, "La 4f": 4, "Ga 4p": 1, "the rest": 3}, "shares_within_0.3_eV_of_the_conduction_band_bottom_percent": {"La 5d": 65, "La 4f": 21, "Se 4p": 7, "Ga 4p": 1, "the rest": 5}, "shares_of_the_highest_filled_state_percent": {"Se 4p": 55, "Ga 4s": 29, "La 5d": 8, "La 4f": 5, "Ga 4p": 1, "the rest": 3}, "shares_of_the_lowest_empty_state_percent": {"La 5d": 71, "La 4f": 16, "Se 4p": 7, "the rest": 5}}, "ground_state": {"method": "r²SCAN+rVV10", "program": "our DFT code", "energy_above_hull_meV_per_atom": 37, "magnetic_order": "none"}, "notes_on_the_results": {"notes": ["Part of La 5d lies far down, among the s bands, which pull its lower mark down to −11.2 eV, and can pull its centre too, which comes out at −3.41 eV, so neither is given as a value.", "Part of Ga 4p lies far down, among the s bands, which pull its lower mark down to −12.4 eV, and can pull its centre too, which comes out at −4.15 eV, so neither is given as a value."]}, "run_times": {"this_property": ["Our DFT code, r²SCAN+rVV10 single point with density of states (14 atoms, 4×4×4 k-mesh, 9×9×9 k-mesh for the density of states): 61 s on 16 vCPUs (AMD EPYC)."]}}